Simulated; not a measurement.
{"formula": "BaPd6O12", "space_group": "C2/m", "property": "relaxed structure and formation energy", "method": {"name": "r²SCAN", "program": "dft", "known_error": "On oxides and halides in our tests, it missed measured formation enthalpies by 0.07 eV per atom and volumes by 1% on average. Its competing phases and elements may have used any of our builds. Put on one zero, their energies agreed within 0.13 meV per atom in nine of ten, but about one magnetic run in fifty ended in another state."}, "notes": ["A learned potential took the relaxation's first steps, and DFT finished it. No distortion of lower symmetry was looked for, except any that an order of spins or orbitals brings, so the crystal may be unstable against one.", "The hull is built from a list of measured and predicted phases of these elements, in the same method. Most of those were relaxed by a learned potential and then loosely by DFT, which in a few left the potential's cell as it was.", "In our tests the cohesive energies of 22 transition metals missed by 0.4 eV per atom on average, and a compound carries its elements' errors in proportion.", "The states at the Fermi level are averaged over about 0.1 eV.", "A label such as Pd1 counts that element's sites, in the structure's order.", "The formation energy is relative to bcc Ba, fcc Pd (ferromagnetic in r²SCAN, unlike the real metal; the moments lower that metal by about 10 meV per Pd atom) and O₂ molecules.", "Our list of phases has no other structure of this formula, so none was compared.", "Without a U, r²SCAN can turn an insulating oxide or halide with moments into a metal.", "r²SCAN can give a metal moments that are too large, or that the real one lacks, and can choose the wrong order."], "caution": "Some of these results are doubtful; see the notes after them.", "values": {"formation_energy_eV_per_atom": -0.806, "energy_above_hull_meV_per_atom": 3, "cohesive_energy_eV_per_atom": 4.0, "band_gap_eV": 0.0, "states_at_fermi_level_per_eV_per_atom": 0.34, "unenhanced_sommerfeld_coefficient_mJ_per_K2_per_mol_of_atoms": 0.81, "density_g_per_cm3": 6.85, "volume_Å3_per_atom": 12.35, "magnetic_order": "ferromagnetic", "kind_of_order_is_decided_in_this_method": false, "net_moment_μB_per_formula_unit": 2.0, "dimensions_of_bonding": 3, "is_polar": false, "nearest_neighbours_Å": {"Pd–O": 1.98, "Ba–O": 2.73}, "neighbours": {"Ba": "10 O at 2.73 to 3.21 Å", "Pd1, Pd2, Pd3 and Pd4": "6 O at 1.98 to 2.08 Å [PdO₆ octahedron, angles 79 to 103°]", "O1, O4 and O6": "3 Pd at 1.98 to 2.00 Å", "O2 and O3": "3 Pd at 2.05 to 2.08 Å and 2 Ba at 3.20 to 3.21 Å", "O5": "3 Pd (1 at 1.99 and 2 at 2.02 Å) and 1 Ba at 2.95 Å", "O7 and O8": "3 Pd at 2.04 to 2.08 Å and 1 Ba at 2.73 to 2.75 Å"}, "shortest_distances_of_other_pairs_Å": {"Pd–Pd": 3.05, "Ba–Pd": 3.57}, "lowest_mixture_of_other_formulas": [{"formula": "BaPd8O16", "space_group": "P2/c", "share_of_atoms": 0.877, "formation_energy_eV_per_atom": -0.733, "structure_is_by_analogy": true}, {"formula": "BaPdO3", "space_group": "P6_3cm", "share_of_atoms": 0.088, "formation_energy_eV_per_atom": -1.664, "structure_is_by_analogy": true}, {"formula": "PdO", "space_group": "P4_2/mmc", "share_of_atoms": 0.035, "formation_energy_eV_per_atom": -0.586, "structure_is_from": "the Materials Project"}], "energy_above_that_mixture_meV_per_atom": 3}, "structure": {"cell": {"a": 13.909, "b": 9.345, "c": 9.644, "beta": 131.49}, "sites": [["Ba", "4g", 0, 0.2165, 0], ["Pd", "4i", 0.1622, 0, 0.8166], ["Pd", "4i", 0.3588, 0, 0.5336], ["Pd", "8j", 0.1432, 0.1659, 0.4695], ["Pd", "8j", 0.1626, 0.3341, 0.8177], ["O", "4i", 0.1258, 0, 0.5806], ["O", "4i", 0.1616, 0, 0.345], ["O", "4i", 0.205, 0, 0.0651], ["O", "4i", 0.4534, 0, 0.2536], ["O", "8j", 0.0449, 0.1669, 0.745], ["O", "8j", 0.1314, 0.3334, 0.5855], ["O", "8j", 0.1614, 0.3308, 0.3476], ["O", "8j", 0.2109, 0.3328, 0.0727]], "relaxed_in": "r²SCAN", "before_relaxation": {"source": "a guess, made by putting other elements into another crystal's structure, and relaxing or resizing it with learned potentials", "space_group": "C2/m", "cell": {"a": 13.972, "b": 9.252, "c": 9.567, "beta": 131.09}, "sites": [["Ba", "4g", 0, 0.2293, 0], ["Pd", "4i", 0.1604, 0, 0.8177], ["Pd", "4i", 0.3582, 0, 0.5329], ["Pd", "8j", 0.1428, 0.1662, 0.4696], ["Pd", "8j", 0.1606, 0.3345, 0.8177], ["O", "4i", 0.1192, 0, 0.5757], ["O", "4i", 0.1633, 0, 0.3478], ["O", "4i", 0.2111, 0, 0.0738], ["O", "4i", 0.4551, 0, 0.2466], ["O", "8j", 0.0442, 0.1675, 0.7518], ["O", "8j", 0.1209, 0.3337, 0.577], ["O", "8j", 0.1648, 0.3324, 0.3503], ["O", "8j", 0.2144, 0.3329, 0.0764]]}}, "notes_on_the_results": {"notes": ["Through its 10 O, Ba shares faces with 1 Ba and 2 Pd, edges with 6 Pd, and corners with 12 Pd. Through its 6 O, each Pd shares a face with 0 to 1 Ba, edges with 0 to 2 Ba and 4 Pd, and corners with 1 to 4 Ba and 4 Pd (Pd–O–Pd 124 to 127°).", "The relaxed crystal is itself among the listed phases, one built by analogy with a form of BaMn₆O₁₂.", "The magnetic order is undecided, since the lowest states are too close to rank with confidence.", "Its Fermi level lies about 0.4 eV above a gap of about 0.4 eV, with 4 electrons between them for every 38 atoms."]}, "run_times": {"relaxation_and_ground_state": ["The learned potential PET-MAD, first guess at the structure, which DFT may not use (38 atoms): 23 s on 4 vCPUs (AMD EPYC).", "r²SCAN single point, 48 runs: from 6 s (38 atoms, 36 k-points, light settings) to 2.1 min (76 atoms, 108 k-points, spin-polarised) on 16 vCPUs, summing to 28 min.", "r²SCAN relaxation, 3 runs (spin-polarised, 8 steps): from 94 s (38 atoms, 96 k-points) to 5.3 min (76 atoms, 108 k-points) on 16 vCPUs (AMD EPYC), summing to 11 min.", "r²SCAN single point with band energies, 2 runs (38 atoms, 6×6×6 k-mesh, spin-polarised): 59 s (bands at 19 k-points) and 2.9 min (bands at 171 k-points) on 16 vCPUs (AMD EPYC).", "Together these used 12 vCPU-hours."]}}